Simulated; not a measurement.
{"formula": "NaAc2USe6", "space_group": "R3", "property": "magnetic ground state among collinear orders", "method": {"name": "r²SCAN+rVV10", "program": "dft", "known_error": "On compounds of Ce, Yb and the actinides in our tests, it told rightly whether a magnet has a net moment or is an antiferromagnet in 29 of 41, and gave moments to 30 of 43 that have no magnetic order."}, "notes": ["The moments are spins alone, and a site's is that within a sphere whose radius is about 0.4 of its atom's shortest bond.", "A label such as Se1 counts that element's sites, in the structure's order.", "The values with spin–orbit coupling rest on a further run, with no atom moved and the spins started along c. All the others leave it out. A small change in an actinide's spin doesn't show that the coupling matters little.", "A partly filled 5f shell has several states in r²SCAN, and a calculation can end in one that is up to 0.1 eV per atom above the lowest, with another gap and another ranking of the magnetic orders.", "The moments on uranium are the spins alone, without the orbital moment, which opposes the spin and is usually as large or larger. The real moments on uranium, and their order, may be quite different, or they may vanish.", "r²SCAN puts the filled 5f levels of uranium too high and the empty ones too low, so the real gap may be much wider than r²SCAN's.", "With spin–orbit coupling a gap in r²SCAN+rVV10 is usually too narrow, so it needn't be nearer the real one than the gap without."], "caution": "Some of these results are doubtful; see the notes after them.", "values": {"magnetic_order": "antiferromagnetic", "kind_of_order_is_decided_in_this_method": true, "net_moment_μB_per_formula_unit": 0.0, "site_moments_μB": {"U": [1.32, -1.32], "Se1": [0.05, -0.05], "Se2": [0.04, -0.04]}, "with_spin_orbit": {"sizes_of_spin_moments_μB": {"U": 1.19}}, "without_it_on_the_same_k_points": {"sizes_of_spin_moments_μB": {"U": 1.32}}, "list_of_orders": [{"order": "the ground state's order (spins opposed in none of the U–U pairs at 7.56 Å and all at 7.63 Å)", "energy_meV_per_magnetic_atom": -3.2}, {"order": "spins opposed in 2/3 of the U–U pairs at 7.56 Å and 2/3 at 7.63 Å", "energy_meV_per_magnetic_atom": -2.8}, {"order": "spins opposed in 2/3 of the U–U pairs at 7.56 Å and 1/3 at 7.63 Å", "energy_meV_per_magnetic_atom": -1.8}, {"order": "parallel spins", "energy_meV_per_magnetic_atom": 0}]}, "structure": {"cell": {"a": 7.562, "c": 18.787}, "sites": [["Na", "3a", 0, 0, 0], ["Ac", "3a", 0, 0, 0.2146], ["Ac", "3a", 0, 0, 0.7246], ["U", "3a", 0, 0, 0.5091], ["Se", "9b", 0.0348, 0.7335, 0.5989], ["Se", "9b", 0.0619, 0.3318, 0.0985]], "relaxed_in": "r²SCAN+rVV10", "starting_structure": "a calculated one from the Alexandria database"}, "ground_state": {"method": "r²SCAN+rVV10", "program": "dft", "energy_above_hull_meV_per_atom": 111}, "notes_on_the_results": {"notes": ["By their coarse meshes of k-points, the list's energies can be several meV off.", "Spins are parallel out to 7.56 Å, and opposed in all of the U–U pairs at 7.63 Å and in all at 10.75 Å. The spins form alternating (001) layers, 6.3 Å apart. With its spins parallel, the net moment is 1.00 μB per formula unit, which counts the spin outside the spheres too.", "This is the lowest state found from five collinear starts. The list's distances and energies, per U, are from rougher runs with fewer k-points, on the structure relaxed from parallel spins. With the full k-points, and relaxed only where that promised a gain, this state lies 3.2 meV per U below parallel spins. Relaxing this order promised next to no gain, so its structure is the one to which the parallel start relaxed. The list leaves out the state without moments, which lies at +671.", "The ground state's band edges weren't searched for again with spin–orbit coupling, so its gap with that may be too wide."]}}